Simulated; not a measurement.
{"material": "amorphous SiO₂/largely crystalline HfO₂ with an oxide layer of 75% Dy and 25% Sn", "family": "dipole layers between amorphous silica and largely crystalline hafnia", "design": {"dopant": "Dy", "codopant": "Sn", "share": 25}, "added_cations_1e14_per_cm2": {"Dy": 5.44, "Sn": 1.81}, "method": "Learned potentials made this structure. NEP89 quenched the two films, and PET-MAD relaxed them, and then, with every mass set to 25 u, melted the middle of the stack at 5000 K, held it at 3200 K for 4.5 ps, cooled it to 1400 K in 9 ps and then to 100 K, and relaxed it. r²SCAN in our DFT code at 500 eV (PAW, Γ point, dipole correction) then relaxed it for up to 12 steps, towards 0.12 eV/Å. Atoms tagged 0 stayed where the potentials put them, and those tagged 2 moved as one body. The undoped stacks' and crystalline oxides' values were calculated beforehand in our DFT code, with the same PAW files. A threshold shift is the vacuum step of a blank, which is the same stack with a layer of HfO₂, less this stack's. The learned potential is poor for open 4f shells, so it melted Y in place of Dy, and only the DFT relaxation tells the two apart. There Dy is trivalent, with its 4f electrons held in the core, so their levels are left out of the gap.", "check_against_measurements": "This method missed its check: for six elements, differences between mean shifts were 0.32 V off, where 0.25 was allowed and predicting no change gives 0.44. That supports a large change's direction, and not its size. The other quantities are unchecked. Measured with Dy alone, in other stacks: about −0.25 V from a 1 nm cap, of which an unknown share reached the interface (Van Elshocht et al., Journal of Vacuum Science and Technology B 27, 209, 2009). No measured shift was compared for Sn.", "limits": "There is no silicon channel, gate metal or fixed charge, and the layer was put at the interface by hand. The potentials have no explicit long-range electrostatics. PET-MAD's energies favour large dipoles more than r²SCAN's do, so it probably exaggerates differences between layers. The slab's free faces can set its gap. The melt's height is fixed by an assumed volume for each oxide, which the added thickness mostly repeats.", "note": "This is one small glass. Its step scatters from glass to glass by 0.6 to 1.2 V, depending on the layer, so only the mean of many is a prediction. A state's shares are as our DFT code divides it among the atoms, and another division would give other shares.", "caution": "Some of these results are doubtful; see the notes after them.", "zero_of_the_shifts": "The blank only adds HfO₂ to HfO₂, which should shift nothing, yet its vacuum step lies 0.26 ± 0.05 V from that of the stack with no layer, for an unknown cause. So the zero of these shifts is unsure by about that much, and those from the blank were mostly more negative than the measured ones. This layer's mean shift is negative from the blank and positive from the stack with no layer, so the calculation doesn't show which way it moves a threshold.", "threshold_shift_of_all_cells_V": {"mean": -0.245, "standard_error": 0.073, "cells": 123, "mean_from_the_stack_with_no_layer": 0.01}, "r2SCAN": {"vacuum_step_hafnia_less_silica_eV": -2.186, "slab_gap_eV": 3.047, "highest_filled_state_shares": {"O": 0.94, "Si": 0.03, "Hf": 0.0, "Dy": 0.04, "Sn": 0.0}, "lowest_empty_state_shares": {"O": 0.39, "Si": 0.0, "Hf": 0.61, "Dy": 0.0, "Sn": 0.0}, "threshold_shift_V": 1.639, "largest_force_left_eV_per_angstrom": 0.088, "dopants": {"Dy": {"effective_coordination_number": 5.37, "oxygen_bond_angstrom": 2.249, "share_of_its_oxygens_on_Si": 0.62, "share_of_its_oxygens_on_Hf": 0.19}, "Sn": {"effective_coordination_number": 4.86, "oxygen_bond_angstrom": 2.023, "share_of_its_oxygens_on_Si": 0.3, "share_of_its_oxygens_on_Hf": 0.5}}, "Si_O_Si_bridges": 41, "oxygens_on_one_Si": 14, "O_O_bonds": 0}, "structure_from_the_learned_potentials": {"cell_angstrom": [10.5, 10.5, 29.0], "elements": "O O Si Si O O O O O Si O O O Si Si Si O O Si O Si O O Si O Si O Si O O O O O O O Si Si O Si O Si Si Si O O O Si Si O Si O O O O Si O O Si O O O O O O Si O O O O O Si O Hf O O O O Hf Hf Hf O O O O O Hf O Hf O Hf O O O O Hf Hf O O Hf O O O Hf Hf Hf O O O O Hf O O Hf O O Hf Hf O O O O O O O O Hf O Hf O O O O Hf O O O Hf Hf O Hf O O Hf O Dy O Dy O O Dy O O O O O O O O Sn Dy Dy Sn O Dy O", "tags": "010111000101001111101011001110110110000000100001010000011011101101010011221212221111212121112222121211121222112221121122122111121112122122211212111111111111111111111", "positions_angstrom": [[4.548, 9.423, 6.102], [9.811, 3.526, 9.186], [1.286, 8.733, 8.711], [0.444, 2.397, 9.608], [2.971, 3.172, 12.611], [1.96, 0.669, 12.12], [8.358, 1.677, 8.272], [8.595, 7.397, 7.565], [8.01, 4.345, 7.377], [4.53, 5.536, 9.899], [7.079, 8.586, 5.612], [10.416, 1.261, 10.576], [4.397, 6.359, 8.489], [4.321, 5.8, 6.992], [5.294, 0.62, 14.371], [3.263, 1.61, 12.144], [8.991, 8.883, 9.817], [6.396, 8.169, 12.718], [6.264, 5.445, 14.634], [0.946, 1.65, 8.254], [9.302, 7.518, 9.041], [2.76, 8.645, 8.023], [5.993, 1.474, 9.516], [5.474, 3.135, 16.204], [8.089, 6.135, 5.386], [7.242, 4.876, 6.032], [6.838, 0.42, 14.009], [4.665, 2.417, 9.444], [4.375, 1.022, 13.107], [6.336, 0.711, 5.13], [3.929, 7.165, 13.303], [3.131, 5.202, 10.624], [6.229, 2.314, 7.169], [4.765, 9.62, 14.872], [9.181, 2.685, 15.013], [0.662, 1.818, 6.643], [0.393, 9.435, 6.036], [3.767, 2.085, 8.104], [6.037, 2.273, 5.572], [2.039, 2.406, 6.067], [8.977, 3.139, 7.841], [6.831, 1.205, 8.17], [0.686, 0.012, 11.294], [0.237, 0.528, 5.737], [6.647, 10.227, 7.549], [4.456, 2.57, 5.431], [3.451, 2.866, 6.686], [9.071, 4.145, 14.269], [1.895, 8.942, 5.594], [2.282, 4.224, 11.56], [9.952, 2.892, 6.558], [6.951, 3.549, 5.06], [3.434, 4.455, 6.968], [9.718, 8.455, 5.443], [8.378, 7.651, 5.978], [3.758, 1.84, 10.63], [1.361, 3.408, 10.484], [3.227, 8.516, 6.449], [10.124, 9.988, 12.372], [1.377, 5.117, 12.509], [8.715, 8.853, 14.182], [3.613, 6.975, 6.122], [5.241, 6.597, 10.883], [5.09, 4.0, 9.586], [6.135, 9.835, 6.051], [6.025, 5.575, 13.037], [0.512, 7.299, 8.887], [8.979, 3.828, 12.716], [0.296, 9.447, 7.649], [5.799, 5.492, 6.426], [5.364, 6.959, 12.488], [1.342, 9.537, 10.138], [1.448, 0.018, 22.41], [5.283, 8.773, 21.931], [9.224, 3.683, 20.155], [0.08, 0.022, 23.883], [1.954, 3.523, 16.252], [9.285, 1.768, 23.51], [1.447, 7.018, 22.409], [9.285, 8.767, 23.513], [1.716, 5.318, 18.379], [6.33, 1.736, 18.38], [2.917, 9.12, 16.769], [9.367, 6.686, 19.361], [5.328, 7.021, 23.889], [7.718, 7.223, 18.313], [8.14, 0.018, 23.939], [5.39, 5.243, 19.809], [2.56, 1.768, 22.126], [0.126, 5.157, 19.731], [4.166, 6.742, 19.197], [3.18, 6.508, 16.36], [0.08, 7.021, 23.884], [8.14, 3.519, 23.937], [4.032, 8.767, 23.514], [6.696, 7.019, 22.415], [7.864, 10.391, 16.404], [0.033, 5.274, 21.926], [2.084, 10.378, 18.112], [7.808, 1.769, 22.127], [0.333, 0.706, 15.918], [8.568, 9.083, 19.169], [7.809, 3.349, 18.463], [1.448, 3.519, 22.41], [5.091, 8.645, 19.806], [8.139, 7.018, 23.94], [5.328, 0.02, 23.888], [7.809, 5.27, 22.126], [3.446, 1.336, 18.775], [5.044, 1.918, 19.834], [7.81, 8.768, 22.127], [5.328, 3.52, 23.889], [4.032, 5.268, 23.515], [1.51, 7.406, 14.663], [1.33, 3.463, 20.231], [4.033, 1.767, 23.516], [7.418, 0.017, 18.241], [6.437, 7.08, 20.319], [0.033, 8.773, 21.927], [5.282, 5.273, 21.932], [1.222, 7.003, 20.305], [0.08, 3.52, 23.882], [2.887, 3.519, 23.937], [6.199, 8.719, 18.099], [1.136, 1.862, 18.176], [10.397, 1.988, 19.838], [6.501, 3.466, 20.268], [6.697, 0.018, 22.416], [6.035, 10.478, 20.219], [9.749, 3.794, 17.772], [6.934, 5.309, 18.471], [2.888, 0.018, 23.938], [2.538, 7.239, 18.104], [0.033, 1.773, 21.925], [2.561, 8.769, 22.123], [0.823, 0.003, 20.066], [9.284, 5.268, 23.512], [6.696, 3.519, 22.415], [5.281, 1.774, 21.931], [2.659, 3.408, 18.264], [8.8, 1.419, 18.815], [2.887, 7.018, 23.937], [10.373, 8.55, 19.824], [2.56, 5.269, 22.125], [2.148, 5.189, 14.684], [10.425, 4.911, 14.865], [6.856, 8.716, 15.195], [5.23, 4.236, 15.02], [3.978, 3.757, 19.88], [9.864, 7.142, 14.798], [0.891, 8.598, 18.142], [9.498, 6.737, 12.713], [7.019, 3.295, 16.628], [7.871, 5.127, 14.811], [4.46, 3.58, 17.402], [5.046, 1.682, 15.591], [5.871, 6.795, 15.408], [8.416, 7.434, 16.56], [0.171, 2.611, 16.404], [8.487, 8.402, 11.89], [9.109, 0.449, 14.466], [3.37, 8.116, 15.042], [3.245, 9.144, 19.288], [9.881, 5.162, 11.356], [8.765, 6.339, 9.996]]}, "structure_after_r2SCAN": {"cell_angstrom": [10.5, 10.5, 29.0], "elements": "O O Si Si O O O O O Si O O O Si Si Si O O Si O Si O O Si O Si O Si O O O O O O O Si Si O Si O Si Si Si O O O Si Si O Si O O O O Si O O Si O O O O O O Si O O O O O Si O Hf O O O O Hf Hf Hf O O O O O Hf O Hf O Hf O O O O Hf Hf O O Hf O O O Hf Hf Hf O O O O Hf O O Hf O O Hf Hf O O O O O O O O Hf O Hf O O O O Hf O O O Hf Hf O Hf O O Hf O Dy O Dy O O Dy O O O O O O O O Sn Dy Dy Sn O Dy O", "tags": "010111000101001111101011001110110110000000100001010000011011101101010011221212221111212121112222121211121222112221121122122111121112122122211212111111111111111111111", "positions_angstrom": [[4.548, 9.423, 6.102], [9.812, 3.479, 9.204], [1.286, 8.733, 8.711], [0.422, 2.314, 9.621], [2.975, 3.078, 12.666], [1.971, 0.623, 12.105], [8.358, 1.677, 8.272], [8.595, 7.397, 7.565], [8.01, 4.345, 7.377], [4.601, 5.433, 9.825], [7.079, 8.586, 5.612], [10.402, 1.168, 10.58], [4.397, 6.359, 8.489], [4.321, 5.8, 6.992], [5.338, 0.187, 14.232], [3.306, 1.516, 12.15], [9.008, 8.868, 9.825], [6.522, 7.721, 12.782], [6.452, 4.904, 14.512], [0.946, 1.65, 8.254], [9.312, 7.516, 9.032], [2.76, 8.645, 8.023], [5.987, 1.414, 9.516], [5.673, 2.576, 16.103], [8.089, 6.135, 5.386], [7.242, 4.876, 6.032], [6.879, -0.022, 13.87], [4.688, 2.384, 9.423], [4.421, 0.822, 13.043], [6.336, 0.711, 5.13], [4.065, 6.63, 13.273], [3.226, 5.02, 10.556], [6.229, 2.314, 7.169], [4.794, 9.165, 14.622], [9.473, 2.246, 14.81], [0.662, 1.818, 6.643], [0.393, 9.435, 6.036], [3.767, 2.085, 8.104], [6.037, 2.273, 5.572], [2.039, 2.406, 6.067], [8.977, 3.139, 7.841], [6.831, 1.205, 8.17], [0.691, -0.067, 11.301], [0.237, 0.528, 5.737], [6.647, 10.227, 7.549], [4.456, 2.57, 5.431], [3.451, 2.866, 6.686], [9.32, 3.719, 14.108], [1.895, 8.942, 5.594], [2.34, 4.105, 11.509], [9.952, 2.892, 6.558], [6.951, 3.549, 5.06], [3.434, 4.455, 6.968], [9.718, 8.455, 5.443], [8.378, 7.651, 5.978], [3.794, 1.892, 10.661], [1.388, 3.295, 10.468], [3.227, 8.516, 6.449], [10.168, 9.812, 12.362], [1.44, 5.04, 12.408], [8.808, 8.433, 14.108], [3.613, 6.975, 6.122], [5.386, 6.372, 10.853], [5.2, 3.941, 9.467], [6.135, 9.835, 6.051], [6.154, 5.091, 12.922], [0.512, 7.299, 8.887], [9.274, 3.502, 12.54], [0.296, 9.447, 7.649], [5.799, 5.492, 6.426], [5.508, 6.518, 12.475], [1.385, 9.505, 10.142], [1.598, -0.713, 22.246], [5.433, 8.041, 21.767], [9.395, 2.956, 20.028], [0.23, -0.709, 23.719], [2.167, 2.933, 16.096], [9.435, 1.036, 23.347], [1.598, 6.287, 22.245], [9.435, 8.035, 23.349], [1.918, 4.633, 18.246], [6.512, 1.056, 18.247], [3.109, 8.613, 16.638], [9.546, 5.978, 19.143], [5.478, 6.29, 23.725], [7.869, 6.54, 18.134], [8.29, -0.714, 23.775], [5.552, 4.516, 19.612], [2.71, 1.037, 21.963], [0.274, 4.44, 19.543], [4.347, 6.028, 19.024], [3.303, 5.985, 16.193], [0.231, 6.29, 23.72], [8.29, 2.787, 23.774], [4.182, 8.036, 23.35], [6.847, 6.287, 22.251], [7.935, 9.834, 16.287], [0.183, 4.543, 21.762], [2.26, 9.718, 18.013], [7.958, 1.037, 21.963], [0.389, 0.128, 15.777], [8.724, 8.368, 19.041], [7.99, 2.648, 18.335], [1.598, 2.787, 22.246], [5.258, 7.916, 19.648], [8.289, 6.286, 23.776], [5.478, -0.711, 23.724], [7.959, 4.538, 21.962], [3.645, 0.655, 18.611], [5.22, 1.207, 19.69], [7.961, 8.036, 21.963], [5.479, 2.789, 23.726], [4.182, 4.536, 23.352], [1.634, 6.998, 14.528], [1.502, 2.759, 20.068], [4.183, 1.036, 23.352], [7.583, -0.671, 18.135], [6.593, 6.352, 20.159], [0.184, 8.041, 21.763], [5.432, 4.542, 21.768], [1.376, 6.285, 20.145], [0.23, 2.788, 23.718], [3.038, 2.788, 23.774], [6.35, 8.04, 17.949], [1.336, 1.193, 18.008], [10.584, 1.28, 19.67], [6.676, 2.755, 20.112], [6.847, -0.714, 22.252], [6.202, 9.761, 20.067], [9.973, 3.139, 17.682], [7.137, 4.602, 18.326], [3.038, -0.713, 23.774], [2.694, 6.558, 17.989], [0.183, 1.042, 21.761], [2.711, 8.037, 21.959], [0.997, -0.707, 19.923], [9.434, 4.537, 23.348], [6.846, 2.787, 22.251], [5.432, 1.042, 21.768], [2.858, 2.739, 18.128], [8.993, 0.718, 18.654], [3.037, 6.287, 23.773], [10.532, 7.824, 19.654], [2.71, 4.537, 21.961], [2.296, 4.719, 14.531], [10.62, 4.511, 14.764], [6.921, 8.222, 15.062], [5.461, 3.668, 14.913], [4.141, 3.028, 19.779], [10.012, 6.746, 14.701], [1.062, 7.904, 17.98], [9.518, 6.426, 12.657], [7.242, 2.618, 16.486], [8.048, 4.582, 14.667], [4.713, 3.059, 17.349], [5.132, 1.144, 15.545], [6.078, 6.231, 15.33], [8.572, 6.89, 16.426], [0.395, 2.027, 16.238], [8.542, 8.129, 11.844], [9.141, 0.021, 14.372], [3.449, 7.656, 14.911], [3.406, 8.41, 19.154], [9.97, 4.999, 11.217], [8.787, 6.346, 10.014]]}, "notes_on_the_results": {"known_limit": "Where our DFT code holds a lanthanide's 4f shell in the core, it uses pslibrary's PAW files with an added f projector. That projector was set by agreement with VASP, so a repeat in VASP isn't wholly independent. "}, "run_times": ["melt and quench of 2 cells with the learned potential PET-MAD, 64 runs (165 atoms): 2,145 to 5,283 s each on 4 vCPUs (AMD EPYC, Intel Xeon).", "r²SCAN relaxation in our DFT code, 126 runs (165 atoms): 118 to 1,327 s each on 16 vCPUs (AMD EPYC, Intel Xeon).", "HSE06 single point in our DFT code, 4 runs (165 atoms): 868 to 1,175 s each on 16 vCPUs (AMD EPYC, Intel Xeon)."]}